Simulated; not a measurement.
{"formula": "C16H16F3NO4", "space_group": "P-1", "property": "relaxed structure and formation energy", "method": {"name": "r²SCAN+rVV10", "program": "dft", "known_error": "On molecular and organic crystals with hydrogen in our tests, none with a Hubbard U, it put 14 formation energies 0.1 eV per atom below their measured enthalpies, and made volumes 5% too small, on average. Its competing phases and elements may have used any of our builds. Put on one zero, their energies agreed within 0.13 meV per atom in nine of ten, but about one magnetic run in fifty ended in another state."}, "notes": ["The hull is built from a list of measured and predicted phases of these elements, in the same method. Most of those were relaxed by a learned potential and then loosely by DFT, which in a few left the potential's cell as it was.", "The formation energy leaves out zero-point energy, which matters with so much hydrogen.", "The cohesive energy is relative to free atoms, and not to free molecules.", "An organic compound can lie far above the hull and still keep, since its bonds change only over high barriers.", "The groups are judged by their atoms' distances, and leave out bonds to metals.", "A label such as C1 counts that element's sites, in the structure's order.", "The formation energy is relative to graphite, H₂ molecules, O₂ molecules, N₂ molecules and F₂ molecules.", "Our list of phases has no other structure of this formula, so none was compared.", "In a crystal of molecules, the gap in r²SCAN+rVV10 was typically 35 to 45% narrower than by G₀W₀ in our tests."], "structure": {"cell": {"a": 6.755, "b": 10.13, "c": 11.044, "alpha": 104.46, "beta": 102.8, "gamma": 94.52}, "sites": [["C", "2i", 0.0601, 0.2007, 0.1736], ["C", "2i", 0.0858, 0.8077, 0.9536], ["C", "2i", 0.2029, 0.3273, 0.2608], ["C", "2i", 0.2158, 0.4567, 0.2153], ["C", "2i", 0.2104, 0.988, 0.6179], ["C", "2i", 0.2279, 0.3768, 0.4021], ["C", "2i", 0.2413, 0.3113, 0.4985], ["C", "2i", 0.2397, 0.5204, 0.432], ["C", "2i", 0.2427, 0.7068, 0.318], ["C", "2i", 0.2659, 0.3913, 0.626], ["C", "2i", 0.2618, 0.5996, 0.5565], ["C", "2i", 0.2747, 0.534, 0.6547], ["C", "2i", 0.2847, 0.2051, 0.1855], ["C", "2i", 0.2947, 0.3944, 0.846], ["C", "2i", 0.3411, 0.0293, 0.7547], ["C", "2i", 0.3868, 0.1041, 0.2458], ["H", "2i", -0.0012, 0.1362, 0.2254], ["H", "2i", 0.1032, 0.8945, 0.5994], ["H", "2i", 0.1138, 0.7531, 0.3472], ["H", "2i", 0.1207, 0.0702, 0.6043], ["H", "2i", 0.1553, 0.4397, 0.8545], ["H", "2i", 0.2369, 0.2009, 0.4786], ["H", "2i", 0.2381, 0.709, 0.2195], ["H", "2i", 0.2496, 0.0568, 0.8246], ["H", "2i", 0.2693, 0.7104, 0.5788], ["H", "2i", 0.2914, 0.5952, 0.7527], ["H", "2i", 0.3108, 0.3196, 0.9016], ["H", "2i", 0.3035, 0.9717, 0.5478], ["H", "2i", 0.341, 0.2272, 0.1069], ["H", "2i", 0.3864, 0.7652, 0.3827], ["H", "2i", 0.4286, 0.474, 0.8834], ["H", "2i", 0.4608, 0.1148, 0.7705], ["O", "2i", 0.2152, 0.463, 0.1065], ["O", "2i", 0.2818, 0.3195, 0.7158], ["O", "2i", 0.3161, 0.043, 0.3116], ["O", "2i", 0.438, 0.9155, 0.7884], ["N", "2i", 0.2281, 0.5647, 0.3206], ["F", "2i", 0.0053, 0.198, 0.9514], ["F", "2i", 0.2089, 0.931, 0.994], ["F", "2i", 0.2108, 0.7107, 0.9465]], "relaxed_in": "r²SCAN+rVV10", "before_relaxation": {"source": "a measured one from the Crystallography Open Database", "space_group": "P-1", "cell": {"a": 6.901, "b": 10.396, "c": 11.162, "alpha": 104.99, "beta": 102.97, "gamma": 93.47}, "sites": [["C", "2i", 0.061, 0.2, 0.1736], ["C", "2i", 0.0825, 0.8075, 0.9501], ["C", "2i", 0.2034, 0.3236, 0.2599], ["C", "2i", 0.2194, 0.4483, 0.2144], ["C", "2i", 0.2204, 0.9834, 0.615], ["C", "2i", 0.2264, 0.3723, 0.4003], ["C", "2i", 0.2346, 0.3098, 0.495], ["C", "2i", 0.2406, 0.5133, 0.4302], ["C", "2i", 0.2463, 0.6931, 0.3157], ["C", "2i", 0.2585, 0.3891, 0.6213], ["C", "2i", 0.2628, 0.5913, 0.5534], ["C", "2i", 0.2723, 0.5275, 0.6503], ["C", "2i", 0.2814, 0.2005, 0.1852], ["C", "2i", 0.2901, 0.392, 0.8402], ["C", "2i", 0.347, 0.0268, 0.7505], ["C", "2i", 0.3811, 0.103, 0.2463], ["H", "2i", 0.0089, 0.1438, 0.2227], ["H", "2i", 0.126, 0.9043, 0.6033], ["H", "2i", 0.1388, 0.7364, 0.3482], ["H", "2i", 0.1457, 0.0566, 0.5975], ["H", "2i", 0.1738, 0.4406, 0.847], ["H", "2i", 0.2242, 0.2147, 0.4757], ["H", "2i", 0.234, 0.6966, 0.2274], ["H", "2i", 0.2615, 0.06, 0.8094], ["H", "2i", 0.2714, 0.6863, 0.5724], ["H", "2i", 0.2882, 0.5794, 0.7363], ["H", "2i", 0.2987, 0.33, 0.8935], ["H", "2i", 0.3069, 0.9613, 0.5558], ["H", "2i", 0.3269, 0.2119, 0.1092], ["H", "2i", 0.3765, 0.7403, 0.3695], ["H", "2i", 0.4124, 0.4563, 0.8696], ["H", "2i", 0.4502, 0.1016, 0.76], ["O", "2i", 0.2229, 0.4527, 0.1077], ["O", "2i", 0.2685, 0.318, 0.7097], ["O", "2i", 0.3122, 0.0447, 0.3109], ["O", "2i", 0.4449, 0.9165, 0.7858], ["N", "2i", 0.2309, 0.5549, 0.3187], ["F", "2i", 0.0027, 0.1982, 0.9547], ["F", "2i", 0.2023, 0.9248, 0.9909], ["F", "2i", 0.2045, 0.7114, 0.9415]]}}, "values": {"formation_energy_eV_per_atom": -0.403, "energy_above_hull_meV_per_atom": 260, "cohesive_energy_eV_per_atom": 4.89, "band_gap_eV": 2.8, "gap_is_direct": false, "least_direct_gap_eV": 2.81, "density_g_per_cm3": 1.61, "volume_Å3_per_atom": 8.83, "magnetic_order": "none", "covalent_groups_of_non_metals_per_formula_unit": {"C16H16F3NO4": 1}, "dimensions_of_bonding": 0, "is_polar": false, "nearest_neighbours_Å": {"C–H": 1.08, "C–O": 1.21, "C–F": 1.34, "C–N": 1.37, "C–C": 1.38}, "neighbours": {"C1 and C13": "1 H at 1.08 Å and 3 C at 1.49 to 1.53 Å", "C2": "3 F (2 at 1.34 and 1 at 1.36 Å) and 1 C at 1.50 Å", "C3": "4 C at 1.48 to 1.53 Å", "C4": "1 O at 1.22 Å, 1 N at 1.37 Å and 1 C at 1.52 Å", "C5": "3 H at 1.09 Å and 1 C at 1.51 Å", "C6": "3 C (1 at 1.38, 1 at 1.40 and 1 at 1.48 Å)", "C7, C11 and C12": "1 H at 1.08 Å and 2 C at 1.38 to 1.40 Å (C–C–C 119 to 120°)", "C8": "2 C at 1.38 and 1.40 Å and 1 N at 1.40 Å", "C9": "3 H at 1.09 Å and 1 N at 1.44 Å", "C10": "1 O at 1.36 Å and 2 C at 1.39 and 1.40 Å", "C14": "3 H at 1.09 Å and 1 O at 1.43 Å", "C15": "2 H at 1.09 Å (109° apart), 1 O at 1.46 Å and 1 C at 1.51 Å (O–C–C 112°)", "C16": "2 O at 1.21 and 1.34 Å (125° apart) and 1 C at 1.49 Å", "H1, H2, H3, H4, H5, H6, H7, H8, H9, H10, H11, H12, H13, H14, H15 and H16": "1 C at 1.08 to 1.09 Å", "O1 and O3": "1 C at 1.21 to 1.22 Å", "O2 and O4": "2 C at 1.34 to 1.46 Å (116 to 118° apart)", "N": "3 C (1 at 1.37, 1 at 1.40 and 1 at 1.44 Å)", "F1, F2 and F3": "1 C at 1.34 to 1.36 Å"}, "lowest_mixture_of_other_formulas": [{"formula": "C", "share_of_atoms": 0.388}, {"formula": "H2O", "space_group": "R-3", "share_of_atoms": 0.225, "formation_energy_eV_per_atom": -1.067, "structure_is_from": "the Materials Project"}, {"formula": "NH4HF2", "space_group": "Pmna", "share_of_atoms": 0.2, "formation_energy_eV_per_atom": -1.183, "structure_is_from": "the Materials Project"}, {"formula": "(H3O)F", "space_group": "Pnma", "share_of_atoms": 0.125, "formation_energy_eV_per_atom": -1.363, "structure_is_from": "the Materials Project"}, {"formula": "CH4", "space_group": "I-43m", "share_of_atoms": 0.062, "formation_energy_eV_per_atom": -0.258, "structure_is_from": "the Materials Project"}], "energy_above_that_mixture_meV_per_atom": 260}, "measured": ["Measured at 100 K: a = 6.901 Å, b = 10.396 Å, c = 11.162 Å, α = 104.99°, β = 102.97° and γ = 93.47° (Li et al., The Journal of organic chemistry, 2014; COD 4029105). The relaxed volume is 5.5% smaller. In the measured cell, the relaxed fractional coordinates put every atom but H within 0.15 Å of its measured place, and every H within 0.26 Å. A measured place of H is often rough, above all where it was found with X-rays, which hardly see H and put it too near the atom that it is bonded to."], "notes_on_the_results": {"notes": ["DFT reaches this structure both by itself and after a learned potential has taken the relaxation's first steps. No distortion of lower symmetry was looked for, except any that an order of spins or orbitals brings, so the crystal may be unstable against one.", "Its volume ends 6% smaller than in the measured structure from which it began. The calculation leaves out thermal and zero-point expansion.", "The strongest bonds, judged by their lengths, form separate C₁₆H₁₆O₄NF₃ groups, and the shortest contact between those is H–H at 2.24 Å. Between atoms other than H it is C–F at 2.83 Å.", "No moments survive from a start with parallel spins.", "The band gap is indirect, from a point near k = (0.17, 0.25, −0.04) to the zone-boundary point k = (0, 0, 0.5). The least direct gap lies at Γ. Here k is in the reciprocal axes of the conventional cell."]}, "run_times": {"relaxation_and_ground_state": ["The learned potential PET-MAD, first guess at the structure, which DFT may not use (80 atoms): 76 s on 4 vCPUs (AMD EPYC).", "r²SCAN+rVV10 single point, 2 runs (80 atoms, spin-polarised): 17 s (18 k-points) and 21 s (16 k-points) on 16 vCPUs.", "r²SCAN+rVV10 relaxation, 4 runs (80 atoms): from 10 s (16 k-points, 2 steps) to 41 s (18 k-points, 14 steps) on 16 vCPUs (AMD EPYC), summing to 1.7 min.", "r²SCAN+rVV10 single point with band energies, 2 runs (80 atoms, 16 k-points): 15 s (bands at 31 k-points) and 22 s (bands at 78 k-points) on 16 vCPUs (AMD EPYC).", "Together these used 53 vCPU-minutes."]}}